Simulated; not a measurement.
{"formula": "Y2Pt3Ga5", "space_group": "Cmc2_1", "property": "electric field gradients and quadrupole couplings", "method": {"name": "r²SCAN", "program": "dft", "known_error": "These runs use's own PAW data, which differ from the ground state's."}, "notes": ["The gradients are for atoms at rest. Vzz is the tensor's principal value of largest size. A coupling is the size of eQVzz/h, for the isotope's tabulated quadrupole moment Q (Stone, IAEA, INDC(NDS)-0833, 2021). A site's number counts its element's sites in the structure's order.", "Spin–orbit coupling is left out, which can move the gradients at and beside Pt. In our tests it moved some heavy elements' by next to nothing, and Bi's in Bi₂Se₃ by over half."], "caution": "Some of these results are doubtful; see the notes after them.", "structure": {"cell": {"a": 4.327, "b": 24.654, "c": 6.728}, "sites": [["Y", "4a", 0, 0.0165, 0], ["Y", "4a", 0, 0.3252, 0.0219], ["Pt", "4a", 0, 0.1059, 0.732], ["Pt", "4a", 0, 0.2747, 0.5348], ["Pt", "4a", 0, 0.4472, 0.7838], ["Ga", "4a", 0, 0.1037, 0.3393], ["Ga", "4a", 0, 0.2058, 0.8304], ["Ga", "4a", 0, 0.2083, 0.2335], ["Ga", "4a", 0, 0.3775, 0.4879], ["Ga", "4a", 0, 0.4491, 0.1781]], "relaxed_in": "r²SCAN", "starting_structure": "a calculated one from the Alexandria database"}, "values": {"sites": {"Y1": {"Vzz_1e21_V_per_m2": -2.96, "asymmetry": 0.88}, "Y2": {"Vzz_1e21_V_per_m2": 5.34, "asymmetry": 0.34}, "Pt1": {"Vzz_1e21_V_per_m2": 25.4, "asymmetry": 0.06, "Vzz_axis": "along c (towards a neighbouring Ga)"}, "Pt2": {"Vzz_1e21_V_per_m2": 5.91, "asymmetry": 0.51, "Vzz_axis": "at 66° to its shortest bond (to Ga)"}, "Pt3": {"Vzz_1e21_V_per_m2": 21.3, "asymmetry": 0.06, "Vzz_axis": "along c (towards a neighbouring Ga)"}, "Ga1": {"Vzz_1e21_V_per_m2": 10.6, "asymmetry": 0.06, "isotope": "69Ga", "quadrupole_coupling_size_MHz": 43.7, "highest_NQR_line_MHz": 21.9}, "Ga2": {"Vzz_1e21_V_per_m2": -3.77, "asymmetry": 0.55, "isotope": "69Ga", "quadrupole_coupling_size_MHz": 15.6, "highest_NQR_line_MHz": 8.18}, "Ga3": {"Vzz_1e21_V_per_m2": 4.16, "asymmetry": 0.05, "isotope": "69Ga", "quadrupole_coupling_size_MHz": 17.2, "highest_NQR_line_MHz": 8.59}, "Ga4": {"Vzz_1e21_V_per_m2": -7.04, "asymmetry": 0.62, "isotope": "69Ga", "quadrupole_coupling_size_MHz": 29.1, "highest_NQR_line_MHz": 15.4}, "Ga5": {"Vzz_1e21_V_per_m2": 6.72, "asymmetry": 0.51, "isotope": "69Ga", "quadrupole_coupling_size_MHz": 27.8, "highest_NQR_line_MHz": 14.5}}}, "ground_state": {"method": "r²SCAN", "program": "dft", "energy_above_hull_meV_per_atom": 3, "magnetic_order": "none"}, "notes_on_the_results": {"notes": ["At Pt2, a coarser mesh of k-points changes the gradient by 21%.", "By Löwdin's projections in the DFT code, Pt1's d orbitals hold 8.98 electrons, and dxy + dx²−y² − (dxz + dyz)/2 − dz² is −0.03, with z along the axis of Vzz; Pt2's d orbitals hold 8.96 electrons, and dxy + dx²−y² − (dxz + dyz)/2 − dz² is −0.02, with z along the axis of Vzz; Pt3's d orbitals hold 8.97 electrons, and dxy + dx²−y² − (dxz + dyz)/2 − dz² is 0.00, with z along the axis of Vzz. These counts move charge from anions to cations, so they compare only between sites with like neighbours, and to about 0.03 electron. A positive imbalance makes Vzz more positive, but uneven p orbitals, which aren't counted, often outweigh it.", "The gradient at Pt1, Pt2 and Pt3 is what is left of large parts that cancel.", "At Y1, Y2, Ga1, Ga2, Ga3, Ga4 and Ga5, a coarser mesh of k-points may change the gradient by up to a quarter, or by 0.04 × 10²¹ V/m² where it is small.", "We haven't compared a gradient at Pt1, Pt2 and Pt3 with measurement, so the known error doesn't cover it.", "Where the asymmetry is near 1, Vzz's sign and axis say little."]}, "run_times": {"this_property": ["r²SCAN single point with electric field gradients (20 atoms, 560 k-points): 5.3 min on 4 vCPUs (Intel Xeon).", "r²SCAN single point with electric field gradients on a coarser k-mesh as a check (20 atoms, 336 k-points): 3.3 min on 4 vCPUs (Intel Xeon).", "r²SCAN single point (20 atoms, 336 k-points): 1.9 min on 16 vCPUs (Intel Xeon).", "Together these used 64 vCPU-minutes."]}}